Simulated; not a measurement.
{"formula": "ScMoGe", "space_group": "P4/nmm", "property": "optical response and colour of a metal", "method": {"name": "r²SCAN", "program": "dft", "known_error": "In our tests on 21 metals, its reflectance near 633 nm missed the measured one by 4 percentage points in the median, but by 19 to 28 in copper, TiN and AuAl₂, and in an earlier test by 38 in VN."}, "notes": ["The spectrum is that of independent particles, without local fields or spin–orbit coupling. The free electrons' damping isn't calculated, but taken as 0.1 eV. The transitions between bands are smeared by 0.1 eV, and their lifetimes, which would smooth peaks and dips, are left out.", "A reflectance is a flat surface's at normal incidence, and the colour is that of its mirror reflection in daylight. They and ε are means over polarisations. The film is free-standing and has that mean ε, and the sunlight is AM1.5G. The sphere is far smaller than the wavelength, and a value for a range is a mean over photon energy. The dip is the lowest clear local minimum from 390 to 750 nm, and its place is only rough.", "The lowest plasmon is taken as the first energy at which ε₁ rises through zero with an ε₂ under 2, or under 5 if that zero is sharp. The strongest peak of energy loss can lie far higher. Over 8 eV ε₁ often grazes zero, so the plasmon can be many eV wide, and another zero could have counted. Its energy hasn't been tested against measurement."], "caution": "The crystal's structure or ground state is in some doubt; see the notes after the results.", "values": {"unscreened_plasma_energy_of_free_electrons_eV": 4.13, "least_unscreened_plasma_energy_over_polarisations_eV": 3.32, "polarisation_of_plasmon_and_onset": "across c", "lowest_plasmon_eV": 18.17, "interband_onset_eV": null, "reflectance_percent": {"450 nm": 57, "550 nm": 50, "633 nm": 59, "650 nm": 60}, "permittivity_at_633_nm": {"ε1": -2.9, "ε2": 24}, "dip_in_reflectance": {"wavelength_nm": 530, "reflectance_percent": 50}, "interband_ε2": {"0.5 eV": 39, "0.75 eV": 34, "1 eV": 42, "1.25 eV": 40, "1.5 eV": 26, "2 eV": 22, "3 eV": 18, "5 eV": 7.4}, "plasmonic_quality_−ε1/ε2_at_633_nm": 0.12, "colour_CIELAB": {"L*": 78, "a*": 6, "b*": -4, "C*": 7}, "sunlight_absorbed_by_an_opaque_piece_percent": 41, "daylight_through_a_10_nm_film_percent": 23, "width_of_hyperbolic_range_eV": 0.0, "absorption_of_a_small_sphere_in_water_um2_per_um3": {"400 to 700 nm": 13, "700 to 1350 nm": 4.3}, "mean_interband_ε2_from_800_to_2500_nm": 36}, "structure": {"origin_choice": 2, "cell": {"a": 3.799, "c": 7.346}, "sites": [["Sc", "2c", 0.25, 0.25, 0.3555], ["Mo", "2a", 0.75, 0.25, 0], ["Ge", "2c", 0.25, 0.25, 0.7404]], "relaxed_in": "r²SCAN", "starting_structure": "a calculated one from the Alexandria database"}, "ground_state": {"method": "r²SCAN", "program": "dft", "energy_above_hull_meV_per_atom": 52, "magnetic_order": "none"}, "notes_on_the_results": {"notes": ["The free electrons' plasma energy is 4.13 eV (4.5 across c and 3.3 along c). The plasmon is given for light polarised across c, where the crystal conducts best. That polarisation's ε₁ first rises through zero at 0.77 eV, but with an ε₂ of 38 that is too damped to count as a plasmon. The lowest zero that is sharp, or has little loss, is the plasmon at 18.17 eV.", "Up to 8 eV, the mean ε₂ of the transitions between bands has local peaks of 43 at 1.1 eV and 24 at 2.6 eV. For light polarised across c, the ε₂ of the transitions between bands is already over 1 at 0.3 eV, the lowest energy that is looked at, so no onset is given. A clear window, in which it stays under 1 just above the plasmon, is looked for only where the plasmon lies under 5 eV.", "The absorption of a small sphere of it in water has no strong, clear peak between 0.5 and 5 eV, but rises to 64 μm² per μm³ by 5 eV. The sphere's plasmon needs ε₁ near −3.5 and a small ε₂.", "From 5.59 eV to 6.49 eV, ε₁ is negative for one polarisation and positive for another, and that is the widest of several such stretches. But to count as hyperbolic it has to be larger in size than ε₂ in both, and no such range is 0.05 eV wide. Within that stretch it comes nearest at 5.92 eV, where ε is −1.5 + 6.7i across c and 0.99 + 7.6i along c.", "The remaining notes are on the crystal's structure and ground state.", "The crystal lies 52 meV per atom above another structure of this formula, one from OQMD in space group Pnma."]}, "run_times": {"this_property": ["r²SCAN single point with independent-particle optics (6 atoms, 512 k-points, 92 bands, k·p interpolation between the k-points): 76 s on 4 vCPUs (Intel Xeon)."]}}